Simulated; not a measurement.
{"formula": "CsKSnI4", "space_group": "I4mm", "property": "orbital make-up of the electronic states", "method": {"name": "r²SCAN+rVV10, with Löwdin's projections of the states", "program": "our DFT code", "known_error": "In our tests on 61 crystals, our DFT code and VASP agreed within 0.05 eV on a centre and 1 point on a share nine times in ten, but another choice of orbitals often changes a share by 10 to 60% of itself, and typically moves a centre by 0.1 eV, or by 0.3 for an early metal's d and 0.7 for a metal's p."}, "notes": ["Our DFT code projects the states on free atoms' orbitals, made orthogonal by Löwdin's method, and our own script averages over energy, so counts and shares are approximate.", "A shell's centre is the mean energy of the middle 80% of its filled states, over all its element's atoms, and its marks are the means around their 10% and 90% points. Its count includes its share of the bonds, so a formally empty shell has one too.", "Energies are from the valence-band top, and states are counted down to −17 eV. A shell may have gaps between its marks, so its centre is a mean and needn't be a level. Weight in a distant band can pull a mark far out, and the centre too.", "The shares of the highest filled and the lowest empty state are means over any states that are degenerate with them. Those within 0.3 eV can differ, since a flatter band nearby can outweigh that state.", "The rest of the states lies in shells that aren't named, such as most elements' outer s, or in no orbital, as between the atoms. Most metals' empty p shells aren't projected on, so their neighbours' counts and shares take in part of that weight.", "The empty d shell of Cs isn't projected on, so the other atoms' shares take in part of that weight.", "These states are calculated without spin–orbit coupling, which would split Cs 5p, I 5p and Sn 5p.", "The remaining notes are on the crystal's structure and ground state.", "With spin–orbit coupling a gap in r²SCAN+rVV10 is usually too narrow, so it needn't be nearer the real one than the gap without."], "caution": "The crystal's structure or ground state is in some doubt; see the notes after the results.", "values": {"filled_shells": {"Cs 5p": {"electrons_per_atom": 6.0, "centre_eV": -8.96, "lower_mark_eV": -9.0, "upper_mark_eV": -8.9}, "K 3p": {"electrons_per_atom": 6.0, "centre_eV": -14.81, "lower_mark_eV": -14.8, "upper_mark_eV": -14.8}, "Sn 5s": {"electrons_per_atom": 1.9, "centre_eV": -6.15, "lower_mark_eV": -9.7, "upper_mark_eV": -1.0}, "Sn 5p": {"electrons_per_atom": 1.8, "centre_eV": null, "lower_mark_eV": null, "upper_mark_eV": -2.3}, "I 5p": {"electrons_per_atom": 5.5, "centre_eV": -2.59, "lower_mark_eV": -4.3, "upper_mark_eV": -1.7}}, "shares_within_0.3_eV_of_the_valence_band_top_percent": {"I 5p": 56, "Sn 5s": 33, "Sn 5p": 7, "the rest": 4}, "shares_within_0.3_eV_of_the_conduction_band_bottom_percent": {"Sn 5p": 77, "I 5p": 7, "the rest": 16}, "shares_of_the_highest_filled_state_percent": {"I 5p": 60, "Sn 5s": 37, "Sn 5p": 1, "the rest": 3}, "shares_of_the_lowest_empty_state_percent": {"Sn 5p": 79, "I 5p": 4, "the rest": 17}}, "structure": {"cell": {"a": 6.089, "c": 18.473}, "sites": [["Cs", "2a", 0, 0, 0], ["K", "2a", 0, 0, 0.272], ["Sn", "2a", 0, 0, 0.6356], ["I", "2a", 0, 0, 0.4614], ["I", "2a", 0, 0, 0.8019], ["I", "4b", 0, 0.5, 0.1417]], "relaxed_in": "r²SCAN+rVV10", "starting_structure": "a calculated one from the Alexandria database"}, "ground_state": {"method": "r²SCAN+rVV10", "program": "our DFT code", "energy_above_hull_meV_per_atom": 75, "magnetic_order": "none"}, "notes_on_the_results": {"notes": ["Part of Sn 5p lies far down, among the s bands, which pull its lower mark down to −13.1 eV, and can pull its centre too, which comes out at −4.99 eV, so neither is given as a value.", "The highest energy at which Cs 5p holds most of the states is −8.89 eV, and the next band begins 0.55 eV above that. The highest energy at which K 3p holds most of the states is −14.79 eV, and the next band begins 0.95 eV above that.", "The remaining notes are on the crystal's structure and ground state.", "At its size, the gap in r²SCAN+rVV10 is typically 20 to 40% too narrow, by our tests, and can be under half the real one."]}, "run_times": {"this_property": ["Our DFT code, r²SCAN+rVV10 single point with density of states (7 atoms, 5×5×5 k-mesh, 10×10×10 k-mesh for the density of states): 35 s on 16 vCPUs (Intel Xeon)."]}}